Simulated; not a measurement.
{"formula": "MgTiNi2Sb2", "space_group": "I-42d", "property": "large polarons", "method": {"name": "r²SCAN, by Fröhlich's model and Feynman's solution of it, from the band masses, the Born charges and the vibrations at Γ", "program": "dft", "known_error": "In our tests on six simple semiconductors and halides, the electrons' coupling lay within 20% of the value that follows from measurements in five (listed by Devreese, arXiv:cond-mat/0004497) and was half of it in CuCl (whose measured phonon we took from memory), and holes, edges of d or f bands and compounds of Pb, Bi or Po weren't tested."}, "notes": ["Spin–orbit coupling is left out. Where an edge is made of the levels of Sb, other than s levels, it can change that carrier's mass severalfold, and the other values change with the mass.", "Masses are in electron masses, at the polar phonons' energy from each band edge, and α is the Fröhlich coupling. The model leaves out short-range forces, which can trap a carrier whatever its α.", "Here k is in the reciprocal vectors of the cell that is given."], "caution": "Some of these results are doubtful; see the notes after them.", "values": {"electron_frohlich_coupling": 0.275, "electron_polaron_binding_meV": 8.8, "electron_polaron_mass_m_e": 1.1, "hole_frohlich_coupling": 0.19, "hole_polaron_binding_meV": 6.1, "hole_polaron_mass_m_e": 0.8, "mean_longitudinal_polar_phonon_meV": 32}, "structure": {"cell": {"a": 5.952, "c": 11.931}, "sites": [["Mg", "4a", 0, 0, 0], ["Ti", "4b", 0, 0, 0.5], ["Ni", "8d", 0.2689, 0.25, 0.125], ["Sb", "8c", 0, 0, 0.2468]], "relaxed_in": "r²SCAN", "starting_structure": "a calculated one from the Open Quantum Materials Database"}, "ground_state": {"method": "r²SCAN", "program": "dft", "energy_above_hull_meV_per_atom": 0, "magnetic_order": "none"}, "notes_on_the_results": {"notes": ["ε∞ is 20.17 and ε₀ is 25.8, and 1/ε∞ − 1/ε₀, as a mean over directions, is 0.0109. The longitudinal polar modes that screen most lie between 23 and 36 meV.", "Electrons, at Γ: the conductivity mass is 1.0, and α uses ⟨√m⟩² = 1.5. Summed over the polar modes, α is 0.28, and with a mean phonon of 32 meV the length √(ħ/2mω) is 9.0 Å. The polaron is bound by 8.8 meV, and its mass is 1.1. With the band's anisotropy, the coupling adds to the polaron's mass, to first order, as α = 0.36 would in a round band. By direction and band, the masses run from about 0.75 to 18 or more, so one mass stands for them only roughly. Another valley at a point near k = (0.1, 0, 1), 0.06 eV further from the gap, is left out.", "Holes, at Γ: the conductivity mass is 0.78, and α uses ⟨√m⟩² = 0.72. Summed over the polar modes, α is 0.19, and with a mean phonon of 32 meV the length √(ħ/2mω) is 12.8 Å. The polaron is bound by 6.1 meV, and its mass is 0.80.", "Each band within 0.12 eV of an edge is calculated out to 0.4 Å⁻¹ from it, and interpolated smoothly between the calculated directions. The conductivity mass is from the carriers' mean squared speed in those bands, by Boltzmann's weights. Their kT is set to two fifths of the phonons' energy, so that a parabolic band's current would be carried at that energy.", "For the coupling and the range of masses, a band is taken as a parabola in each direction, which understates α and the polaron's mass where it flattens further out. Where it doesn't reach the phonons' energy, the parabola is fitted where it comes nearest to that, and is rough. In the coupling, a split-off band counts by its Boltzmann factor at 300 K, or is left out if it's over 0.04 eV away and flat in some direction. A polaron's mass is the conductivity mass times the factor that Feynman's whole solution gives for the ellipsoid that best fits its band.", "With so narrow a calculated gap, ε∞ and a light band's mass can be far off, and the polarons' values with them.", "The remaining notes are on the crystal's structure and ground state.", "Without spin–orbit coupling, a narrow gap in r²SCAN of a compound of Sb, Te, Hg or Tl can be too wide as well as too narrow."]}, "run_times": {"this_property": ["r²SCAN DFPT Γ-point phonons, permittivity and Born charges with their ground state (12 atoms, 200 k-points, further k-points of its own for the field's response): 2.0 min on 16 vCPUs (AMD EPYC).", "r²SCAN single point with band energies, 4 runs (12 atoms, 147 k-points): from 17 s (bands at 7 k-points) to 35 s (bands at 49 k-points) on 4 vCPUs (AMD EPYC), summing to 94 s.", "r²SCAN single point with band energies, 4 runs (12 atoms, 147 k-points): from 17 s (bands at 11 k-points) to 2.1 min (bands at 169 k-points) on 4 vCPUs (Intel Xeon), summing to 3.4 min.", "Together these used 52 vCPU-minutes."]}}